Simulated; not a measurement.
{"formula": "MoIr3", "space_group": "Pmmn", "property": "Mössbauer parameters", "of": {"nucleus": "193Ir"}, "method": {"name": "r²SCAN", "program": "dft", "known_error": "These runs use's own PAW data, which differ from the ground state's."}, "notes": ["Spin–orbit coupling is left out, which can move the gradients at and beside Ir. In our tests it moved some heavy elements' by next to nothing, and Bi's in Bi₂Se₃ by over half."], "structure": {"origin_choice": 2, "cell": {"a": 4.359, "b": 5.514, "c": 4.799}, "sites": [["Mo", "2a", 0.25, 0.25, 0.1678], ["Ir", "2b", 0.25, 0.75, 0.1658], ["Ir", "4e", 0.25, 0.0045, 0.6697]], "relaxed_in": "r²SCAN", "starting_structure": "a calculated one from the Alexandria database"}, "values": {"sites": {"Ir1": {"isomer_shift_mm_per_s": 0.5, "quadrupole_splitting_mm_per_s": 0.63, "Vzz_1e21_V_per_m2": 3.83, "asymmetry": 0.66, "Vzz_axis": "along b (towards a neighbouring Mo)"}, "Ir2": {"isomer_shift_mm_per_s": 0.51, "quadrupole_splitting_mm_per_s": 0.59, "Vzz_1e21_V_per_m2": 3.81, "asymmetry": 0.14, "Vzz_axis": "at 55° to its shortest bond (to Ir)"}}, "mean_isomer_shift_mm_per_s": 0.5}, "ground_state": {"method": "r²SCAN", "program": "dft", "energy_above_hull_meV_per_atom": 29, "magnetic_order": "none"}, "notes_on_the_results": {"notes": ["The parameters are for atoms at rest. Velocities are for the γ ray of 73 keV. The splitting has the sign of eQVzz, for the ground level's tabulated quadrupole moment Q of +751 mb (Stone, IAEA, INDC(NDS)-0833, 2021). A site's number counts its element's sites in the structure's order.", "By Löwdin's projections in the DFT code, Ir1's d orbitals hold 7.86 electrons, and dxy + dx²−y² − (dxz + dyz)/2 − dz² is +0.01, with z along the axis of Vzz; Ir2's d orbitals hold 7.85 electrons, and dxy + dx²−y² − (dxz + dyz)/2 − dz² is 0.00, with z along the axis of Vzz. These counts move charge from anions to cations, so they compare only between sites with like neighbours, and to about 0.03 electron. A positive imbalance makes Vzz more positive, but uneven p orbitals, which aren't counted, often outweigh it.", "The isomer shift is against Ir metal, from the density at the nucleus by a straight line that is fitted to the measured shifts of 7 sites. So few sites make the known error itself unsure, and five of them are complex ions, which we calculated in salts of our own choice.", "The remaining notes are on the crystal's structure and ground state.", "The crystal lies 29 meV per atom above another structure of this formula, a measured one (COD 1523680) in space group P6_3/mmc."]}, "run_times": {"this_property": ["r²SCAN single point with electric field gradients (8 atoms, 3,388 k-points): 2.5 min on 4 vCPUs (Intel Xeon).", "r²SCAN single point with electric field gradients on a coarser k-mesh as a check (8 atoms, 1,600 k-points): 82 s on 4 vCPUs (Intel Xeon).", "r²SCAN single point (8 atoms, 756 k-points): 37 s on 4 vCPUs (Intel Xeon).", "Together these used 18 vCPU-minutes."]}}